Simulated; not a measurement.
{"formula": "YVO4", "space_group": "Cmcm", "property": "refractive index and optical absorption", "method": {"name": "r²SCAN by independent particles, moved to HSE06's gap, without excitons, local fields, phonons or spin–orbit coupling", "program": "dft", "known_error": "In our tests on 54 crystals with direct gaps over 1.2 eV, it missed the refractive index measured below the gap by 3% on average, while Abbe numbers were about a quarter too high, and absorption near the edge was often only half the measured."}, "notes": ["The onsets share the error of HSE06's gap. In our tests on 35 oxides of early transition metals to which it gave over 4 eV, HSE06's gap was always wider than the measured one, mostly an edge of absorption, by 1.0 eV on average.", "The remaining notes are on the crystal's structure and ground state.", "In our tests on thirteen oxides of pentavalent V, the gap in r²SCAN was from 13% narrower than the measured one to 30% wider, and more often wider."], "structure": {"cell": {"a": 5.781, "b": 8.639, "c": 7.165}, "sites": [["Y", "4a", 0, 0, 0], ["V", "4c", 0, 0.3648, 0.25], ["O", "8f", 0, 0.2555, 0.0582], ["O", "8g", 0.2452, 0.9757, 0.25]], "relaxed_in": "r²SCAN", "starting_structure": "a calculated one from the Open Quantum Materials Database"}, "values": {"refractive_index_at_long_wavelengths": 1.94, "electronic_permittivity": 3.75, "refractive_index_at_589_nm": 1.98, "refractive_index_at_589_nm_by_polarisation": {"along a": 1.95, "along b": 1.97, "along c": 2.03}, "birefringence_at_long_wavelengths": 0.078, "birefringence_at_589_nm": 0.079, "abbe_number": 28, "onset_of_direct_absorption_at_1_per_μm_eV": 4.91, "onset_above_band_gap_eV": 0.03, "onset_of_direct_absorption_at_10_per_μm_eV": 5.43, "direct_absorption_at_589_nm_per_μm": 0, "efficiency_of_an_ideal_solar_cell_0.5_μm_thick_by_direct_absorption_percent": 0.0}, "measured": ["Measured on YVO4 (tetragonal, I41/amd): refractive index 2.1 (single crystal, average index).", "Measured on YVO4 (I41/amd): refractive index 1.9447 (single crystal, at 1550 nm, in the basal plane).", "Measured on YVO4 (I41/amd): refractive index 2.1548 (single crystal, at 1341.4 nm, along c).", "Measured on YVO4 (I41/amd): refractive index 1.97 (at 800 nm).", "Measured on YVO4 (I41/amd): refractive index 1.96 (single crystal, in the basal plane, typical value).", "Measured on YVO4 (I41/amd): refractive index 2.2773 (single crystal, at 488 nm, along c).", "Measured on YVO4 (I41/amd): refractive index 2.0354 (single crystal, at 488 nm, in the basal plane).", "Measured on YVO4 (tetragonal, I41/amd): refractive index 2.168 (single crystal, at 1060 nm, along c).", "Measured on YVO4 (tetragonal, I41/amd): size of the birefringence 0.23 (single crystal, at 589 nm).", "Measured on YVO4 (I41/amd): size of the birefringence 0.2225 (single crystal, at 633 nm, 298 K)."], "ground_state": {"method": "r²SCAN", "program": "dft", "energy_above_hull_meV_per_atom": 97, "magnetic_order": "none"}, "notes_on_the_results": {"notes": ["Every transition is moved up by 1.18 eV, which makes the least direct gap 4.89 eV, as in HSE06. That is also its band gap, to within 0.02 eV.", "The transition across r²SCAN's least direct gap, at Γ, is weak: its Kane energy 2|p|²/m is 0.70 eV, as a mean over polarisations (2.1 along a, 0.00 along b and 0.00 along c). The first transition at that point whose mean Kane energy is 1 eV or more lies 1.23 eV higher.", "Some polarisation reaches 1 per μm at 4.89 eV, and at 5.31 eV all of them do, a spread of 0.42 eV. By axis, it is first reached at 4.89 eV along a, 5.31 eV along b and 5.24 eV along c.", "Up to 12 eV, the mean ε₂, smoothed by 0.1 eV, has peaks of 6.5 at 5.9 eV, 4.7 at 7.6 eV and 6.3 at 8.7 eV.", "The remaining notes are on the crystal's structure and ground state.", "The crystal lies 97 meV per atom above another structure of this formula, a measured one (COD 9009764) in space group I4_1/amd."]}, "run_times": {"this_property": ["HSE06 single point with band energies (12 atoms, 32 k-points, bands at 1 k-point): 12 s on 16 vCPUs (AMD EPYC).", "r²SCAN single point with independent-particle optics (12 atoms, 96 k-points, 48-point k-mesh for the optics, 106 bands, k·p interpolation between the k-points): 44 s on 4 vCPUs (AMD EPYC).", "r²SCAN single point with independent-particle optics (12 atoms, 96 k-points, 1 k-point for the optics, 42 empty bands): 15 s on 4 vCPUs (AMD EPYC).", "Together these used 7.1 vCPU-minutes."]}}